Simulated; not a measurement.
{"formula": "TlCeIn2Cl6", "space_group": "R3", "property": "magnetic ground state among collinear orders", "method": {"name": "r²SCAN+U (U = 1 eV on Ce)", "program": "dft", "known_error": "On oxides and halides of Ce and uranium we have tested it on only two measured magnets, which are too few to give its error."}, "notes": ["The moments are spins alone, and a site's is that within a sphere whose radius is about 0.4 of its atom's shortest bond.", "The values with spin–orbit coupling rest on a further run, with no atom moved and the spins started along c. All the others leave it out. A small change in Ce's spin doesn't show that the coupling matters little.", "The electrons with a U may settle in several states, and this is the lowest that a search found in this cell. The moment on Ce is the spin alone, without the orbital moment, which opposes the spin and is usually larger.", "In our tests on UO₂, CeO₂ and CeF₃, the gap in r²SCAN+U was about 1 to 3 eV too narrow (against the measured gaps in Chen and Kaltsoyannis, J. Phys. Chem. C 126, 11426, 2022; Lukens et al., Chemical Science, 2023; and Itoh et al., Journal of Luminescence, 2009)."], "caution": "Some of these results are doubtful; see the notes after them.", "structure": {"cell": {"a": 8.046, "c": 18.245}, "sites": [["Tl", "3a", 0, 0, 0], ["Ce", "3a", 0, 0, 0.4806], ["In", "3a", 0, 0, 0.2572], ["In", "3a", 0, 0, 0.771], ["Cl", "9b", 0, 0.4073, 0.218], ["Cl", "9b", 0.0754, 0.6663, 0.0447]], "relaxed_in": "r²SCAN+U (U = 1 eV on Ce)", "starting_structure": "a calculated one from the Alexandria database"}, "values": {"magnetic_order": "ferromagnetic", "kind_of_order_is_decided_in_this_method": false, "net_moment_μB_per_formula_unit": 1.0, "magnetisation_T": 0.034, "site_moments_μB": {"Ce": 0.99}, "with_spin_orbit": {"sizes_of_spin_moments_μB": {"Ce": 0.98}, "net_spin_moment_μB_per_formula_unit": 0.99}, "without_it_on_the_same_k_points": {"sizes_of_spin_moments_μB": {"Ce": 0.99}, "net_spin_moment_μB_per_formula_unit": 1.0}}, "ground_state": {"method": "r²SCAN+U", "program": "dft", "energy_above_hull_meV_per_atom": 54}, "notes_on_the_results": {"notes": ["The crystal's relaxation moved far from the starting structure.", "The magnetic order is undecided, since the lowest states are too close to rank with confidence. One of them has opposed spins and no net moment, and the values are for another. The spins lie 7.7 Å or more apart and hardly couple, so they would be paramagnetic at all but the lowest temperatures.", "This is the lowest state found from nine collinear starts. With the full k-points, and relaxed only where that promised a gain, the best other state, in which the share of Ce–Ce pairs that are opposed is 2/3 at 7.65 Å, lies within 0.1 meV per Ce of it."]}}